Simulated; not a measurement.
{"formula": "Cu4ZrSe4", "space_group": "I-42m", "property": "second-order optical susceptibility", "method": {"name": "r²SCAN perturbation theory to third order, for the electrons at low frequency with the ions held", "program": "The DFT code, with our own scripts for the figures over directions", "known_error": "In our tests on 17 crystals with gaps over 1.5 eV in r²SCAN, a main entry was typically 15% from the one measured with infrared light and at worst 3 times it, in NaNO₂, and small entries were far rougher."}, "notes": ["The response has local fields but no excitons, and keeps r²SCAN's own gap, which is about 1.6 eV on its k-mesh, though a mesh can miss the band edges.", "d is half of χ⁽²⁾, in Voigt's notation with x, y and z along a, b and c. Symmetry, and Kleinman's at low frequency, gives the entries that aren't listed, and all change sign in the inverted crystal.", "A powder's d is Kurtz and Perry's root mean square over orientations, which ignores phase matching. The largest d is a size, without its sign.", "Copper's filled 3d levels lie too high in r²SCAN, which often makes the gap far too narrow, so the electrons' response may be several times too large.", "A direction in square brackets is a lattice vector's.", "The remaining notes are on the crystal's structure and ground state.", "r²SCAN puts Cu's and Ag's filled d levels too high, so such a compound's gap is typically 0.6 to 1.1 eV too narrow, and can close."], "structure": {"cell": {"a": 5.722, "c": 11.45}, "sites": [["Cu", "4c", 0, 0.5, 0], ["Cu", "4e", 0, 0, 0.2463], ["Zr", "2a", 0, 0, 0], ["Se", "8i", 0.2439, 0.2439, 0.3722]], "relaxed_in": "r²SCAN", "starting_structure": "a calculated one from the Alexandria database"}, "values": {"powder_d_pm_per_V": 55.1, "largest_d_with_pump_and_harmonic_polarised_alike_pm_per_V": 75.2, "light_polarised_for_that_d": "along [221]", "d_pm_per_V": {"d14": -65.2}, "refractive_indices_for_light_polarised": {"across c": 2.933, "along c": 2.947}, "miller_ratio_pm_per_V": 0.124}, "ground_state": {"method": "r²SCAN", "program": "dft", "energy_above_hull_meV_per_atom": 53, "magnetic_order": "none"}, "notes_on_the_results": {"notes": ["Miller's ratio is the powder's d over the cube of the mean linear susceptibility. The run bounds its own numerical error at 0.07 pm/V in an entry of d."]}, "run_times": {"this_property": ["r²SCAN DFPT Raman tensors and χ⁽²⁾ with their ground state (9 atoms, 4×4×4 k-mesh, 7×7×7 k-mesh for the density and further k-points of its own for the field's response): 1.9 min on 16 vCPUs (Intel Xeon)."]}}